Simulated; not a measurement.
{"formula": "CaCuSi", "space_group": "Imm2", "property": "orbital make-up of the electronic states", "method": {"name": "r²SCAN, with Löwdin's projections of the states", "program": "our DFT code", "known_error": "In our tests on 61 crystals, our DFT code and VASP agreed within 0.05 eV on a centre and 1 point on a share nine times in ten, but another choice of orbitals often changes a share by 10 to 60% of itself, and typically moves a centre by 0.1 eV, or by 0.3 for an early metal's d and 0.7 for a metal's p."}, "notes": ["Our DFT code projects the states on free atoms' orbitals, made orthogonal by Löwdin's method, and our own script averages over energy, so counts and shares are approximate.", "A shell's centre is the mean energy of the middle 80% of its filled states, over all its element's atoms, and its marks are the means around their 10% and 90% points. Its count includes its share of the bonds, so a formally empty shell has one too.", "Energies are from the Fermi level, and states are counted down to −12 eV, or −17 for Si 3p. A shell may have gaps between its marks, so its centre is a mean and needn't be a level. Weight in a distant band can pull a mark far out, and the centre too.", "Densities of states are of both spins, and are converged to about 5%, except beside narrow peaks and in dips. Those at the Fermi level are averaged over about 0.1 eV, so beside a steep edge they take in its tail.", "The rest of the states lies in shells that aren't named, such as most elements' outer s, or in no orbital, as between the atoms. Most metals' empty p shells aren't projected on, so their neighbours' counts and shares take in part of that weight.", "The empty d shell of Ca is projected on for the shares, and not for the counts.", "The d shell of Ca is wide enough to take in part of the neighbours' states, so its weight at the Fermi level can be too high."], "values": {"filled_shells": {"Cu 3d": {"electrons_per_atom": 9.8, "centre_eV": -3.23, "lower_mark_eV": -3.9, "upper_mark_eV": -2.4}, "Si 3p": {"electrons_per_atom": 3.8, "centre_eV": -2.43, "lower_mark_eV": -4.7, "upper_mark_eV": -0.5}}, "states_at_the_fermi_level_per_eV_per_atom": 0.33, "mean_states_per_eV_per_atom_in_ranges_from_the_fermi_level": {"−1.5 to 0 eV": 0.5, "−0.3 to 0 eV": 0.39, "0 to 0.3 eV": 0.3, "0 to 1.5 eV": 0.28}, "shares_at_the_fermi_level_percent": {"Si 3p": 50, "Ca 3d": 27, "Cu 3d": 12, "the rest": 11}, "states_at_the_fermi_level_per_eV_per_atom_of_its_element": {"Ca 3d": 0.26, "Cu 3d": 0.12, "Si 3p": 0.49}}, "structure": {"cell": {"a": 4.254, "b": 21.074, "c": 7.32}, "sites": [["Ca", "2a", 0, 0, 0], ["Ca", "2b", 0, 0.5, 0.1021], ["Ca", "4d", 0, 0.1651, 0.0985], ["Ca", "4d", 0, 0.3314, 0.0031], ["Cu", "4d", 0, 0.0686, 0.3878], ["Cu", "4d", 0, 0.2271, 0.7217], ["Cu", "4d", 0, 0.3932, 0.3808], ["Si", "4d", 0, 0.1019, 0.7126], ["Si", "4d", 0, 0.2688, 0.3908], ["Si", "4d", 0, 0.4399, 0.7183]], "relaxed_in": "r²SCAN", "starting_structure": "a calculated one from the Alexandria database"}, "ground_state": {"method": "r²SCAN", "program": "our DFT code", "energy_above_hull_meV_per_atom": 2, "magnetic_order": "none"}, "notes_on_the_results": {"notes": ["Within 1.5 eV of the Fermi level the density of states, per eV and atom and averaged over about 0.1 eV, is highest (0.64) at −1.20 eV. Within 1.5 eV of the Fermi level it is lowest (0.19) at +0.50 eV."]}, "run_times": {"this_property": ["Our DFT code, r²SCAN single point with density of states, 2 runs (18 atoms, 9×9×9 k-mesh, 16×16×16 k-mesh for the density of states): 5.6 min each on 16 vCPUs (AMD EPYC).", "Of these, the runs added for the analysis of the shells (methods run: r²SCAN) used 89 vCPU-minutes.", "Of these, the runs added for the analysis of the Fermi level (methods run: r²SCAN) used 90 vCPU-minutes.", "A calculation may also rest on runs that weren't added for it."]}}